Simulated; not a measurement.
{"material": "amorphous SiO₂/largely crystalline HfO₂ with an oxide layer of 50% Ga and 50% Nb", "family": "dipole layers between amorphous silica and largely crystalline hafnia", "design": {"dopant": "Ga", "codopant": "Nb", "share": 50}, "added_cations_1e14_per_cm2": {"Ga": 3.63, "Nb": 3.63}, "method": "Learned potentials made this structure. NEP89 quenched the two films, and PET-MAD relaxed them, and then, with every mass set to 25 u, melted the middle of the stack at 5000 K, held it at 3200 K for 4.5 ps, cooled it to 1400 K in 9 ps and then to 100 K, and relaxed it. r²SCAN at 500 eV (PAW, Γ point, dipole correction) then relaxed it for up to 12 steps, towards 0.12 eV/Å. Atoms tagged 0 stayed where the potentials put them, and those tagged 2 moved as one body. The undoped stacks' and crystalline oxides' values were calculated beforehand in the DFT code, with the same PAW files. A threshold shift is the vacuum step of a blank, which is the same stack with a layer of HfO₂, less this stack's.", "check_against_measurements": "This method missed its check: for six elements, differences between mean shifts were 0.32 V off, where 0.25 was allowed and predicting no change gives 0.44. That supports a large change's direction, and not its size. The other quantities are unchecked. No measured shift was compared for Ga. No measured shift was compared for Nb.", "limits": "There is no silicon channel, gate metal or fixed charge, and the layer was put at the interface by hand. The potentials have no explicit long-range electrostatics. PET-MAD's energies favour large dipoles more than r²SCAN's do, so it probably exaggerates differences between layers. The slab's free faces can set its gap. The melt's height is fixed by an assumed volume for each oxide, which the added thickness mostly repeats.", "note": "This is one small glass. Its step scatters from glass to glass by 0.6 to 1.2 V, depending on the layer, so only the mean of many is a prediction. A state's shares are as the DFT code divides it among the atoms, and another division would give other shares.", "zero_of_the_shifts": "The blank only adds HfO₂ to HfO₂, which should shift nothing, yet its vacuum step lies 0.26 ± 0.05 V from that of the stack with no layer, for an unknown cause. So the zero of these shifts is unsure by about that much, and those from the blank were mostly more negative than the measured ones. This layer's mean shift is negative from the blank and positive from the stack with no layer, so the calculation doesn't show which way it moves a threshold.", "threshold_shift_of_all_cells_V": {"mean": -0.053, "standard_error": 0.07, "cells": 127, "mean_from_the_stack_with_no_layer": 0.209}, "r2SCAN": {"vacuum_step_hafnia_less_silica_eV": -1.744, "slab_gap_eV": 3.363, "highest_filled_state_shares": {"Si": 0.03, "O": 0.95, "Hf": 0.01, "Nb": 0.01, "Ga": 0.0}, "lowest_empty_state_shares": {"Si": 0.01, "O": 0.35, "Hf": 0.03, "Nb": 0.58, "Ga": 0.04}, "threshold_shift_V": 0.144, "largest_force_left_eV_per_angstrom": 0.061, "dopants": {"Ga": {"effective_coordination_number": 4.27, "oxygen_bond_angstrom": 1.894, "share_of_its_oxygens_on_Si": 0.27, "share_of_its_oxygens_on_Hf": 0.53}, "Nb": {"effective_coordination_number": 4.19, "oxygen_bond_angstrom": 1.881, "share_of_its_oxygens_on_Si": 0.19, "share_of_its_oxygens_on_Hf": 0.44}}, "Si_O_Si_bridges": 44, "oxygens_on_one_Si": 8, "O_O_bonds": 0}, "structure_from_the_learned_potentials": {"cell_angstrom": [10.5, 10.5, 29.0], "elements": "Si Si Si Si O Si O O O O O O O O Si O Si O O O O Si Si O Si O Si Si O Si O Si O O Si O O Si Si O Si O O O Si O Si O O O O O O O O Si O O O Si O O O O O O Si O O O Si O O O O Hf Hf Hf O O Hf O Hf O Hf O O Hf O O Hf Hf O O Hf Hf O O Hf Hf O O O O Hf O O Hf O Hf O O Hf O O O O O O O Hf O O O O Hf Hf O O O O O Hf Hf O O O O O O O O Hf Hf O O O O O Nb O Ga Ga O O Nb O Ga Ga Nb O O Nb O O O O O", "tags": "101101010100101010011001100100000010100100011100110111110010110101011110122222222111122111122121111111221112212121212212111211212211122212122222111111111111111111111111", "positions_angstrom": [[5.44, 1.092, 10.897], [0.029, 0.477, 6.197], [2.624, 1.274, 12.876], [1.364, 1.06, 9.869], [0.359, 4.674, 5.558], [9.64, 2.649, 10.954], [9.82, 3.483, 7.58], [9.289, 1.19, 11.624], [0.684, 6.24, 7.767], [6.848, 0.698, 11.54], [0.181, 1.954, 5.545], [3.672, 9.9, 7.849], [10.429, 7.11, 10.269], [10.15, 7.222, 5.568], [4.61, 3.817, 9.526], [7.643, 7.976, 5.646], [10.38, 5.971, 9.117], [6.54, 6.491, 7.445], [8.519, 3.264, 5.277], [5.294, 0.093, 9.646], [8.383, 9.338, 12.476], [5.299, 6.483, 8.456], [2.772, 0.63, 7.247], [0.698, 10.402, 16.361], [8.28, 10.492, 11.338], [7.267, 3.893, 7.499], [9.726, 9.904, 8.718], [2.133, 5.157, 10.642], [4.418, 3.445, 7.948], [9.18, 8.419, 6.073], [9.658, 9.838, 5.397], [4.358, 3.107, 6.378], [4.987, 6.878, 5.366], [2.139, 1.494, 8.476], [8.738, 8.143, 13.495], [1.559, 10.446, 6.405], [4.234, 8.003, 12.335], [0.732, 6.16, 6.137], [6.57, 6.749, 5.856], [5.24, 7.991, 9.068], [3.713, 6.039, 6.028], [9.44, 8.628, 7.692], [3.912, 6.239, 7.632], [5.339, 2.618, 10.365], [4.384, 9.359, 9.167], [2.973, 6.551, 10.389], [8.556, 4.02, 8.454], [9.779, 0.637, 7.641], [4.426, 0.691, 12.142], [1.598, 8.155, 12.026], [2.232, 6.563, 5.636], [0.33, 2.265, 9.95], [5.424, 5.245, 9.522], [9.774, 7.147, 12.773], [8.495, 3.241, 9.894], [0.508, 6.976, 11.801], [7.074, 5.351, 5.206], [8.817, 5.601, 8.777], [2.919, 10.338, 13.896], [9.993, 3.36, 5.968], [0.865, 4.811, 9.703], [2.177, 1.053, 11.288], [3.708, 4.437, 5.68], [0.615, 10.11, 9.566], [3.584, 1.677, 6.289], [0.558, 3.647, 15.883], [7.146, 3.866, 5.874], [3.224, 3.997, 10.39], [3.198, 9.137, 10.228], [8.522, 9.922, 9.823], [3.024, 7.925, 11.268], [5.812, 2.971, 5.644], [0.721, 2.795, 19.618], [0.661, 6.649, 23.741], [7.664, 6.648, 23.734], [4.164, 0.03, 22.264], [5.913, 2.694, 23.364], [7.664, 0.032, 22.265], [5.913, 4.165, 21.971], [9.416, 6.693, 21.778], [9.413, 2.694, 23.371], [3.844, 8.0, 19.43], [10.28, 2.879, 14.162], [7.584, 2.808, 19.939], [0.553, 9.806, 18.422], [5.915, 6.692, 21.778], [9.414, 4.165, 21.98], [4.103, 4.206, 18.38], [9.413, 8.43, 17.7], [2.548, 2.835, 17.969], [7.629, 9.588, 18.472], [7.664, 5.279, 22.261], [7.66, 3.842, 23.791], [9.646, 6.144, 15.138], [0.664, 5.281, 22.267], [7.461, 4.268, 18.398], [2.377, 5.417, 18.125], [7.787, 7.994, 19.729], [0.777, 4.001, 17.781], [2.448, 1.636, 19.634], [2.448, 10.453, 18.39], [3.554, 2.6, 13.466], [2.41, 1.445, 21.781], [2.412, 9.418, 21.98], [9.402, 1.897, 19.684], [0.592, 0.348, 20.145], [5.877, 8.544, 18.192], [0.662, 0.032, 22.267], [5.915, 1.442, 21.781], [5.77, 7.05, 19.599], [2.41, 6.696, 21.783], [9.294, 3.388, 18.162], [4.164, 5.28, 22.262], [10.211, 5.988, 17.779], [4.165, 6.646, 23.737], [8.483, 4.012, 14.1], [9.412, 9.416, 21.975], [4.164, 3.839, 23.79], [4.278, 0.262, 20.102], [5.914, 9.414, 21.974], [5.867, 1.699, 19.672], [7.544, 0.259, 20.112], [7.897, 5.505, 19.961], [0.663, 1.399, 23.742], [4.084, 5.538, 20.148], [9.526, 6.842, 19.611], [2.413, 2.694, 23.367], [9.342, 0.457, 18.24], [7.662, 9.09, 23.792], [0.66, 9.092, 23.792], [0.587, 5.575, 20.198], [1.248, 1.69, 13.605], [2.33, 6.661, 19.697], [2.412, 7.944, 23.368], [4.164, 9.089, 23.791], [0.664, 3.842, 23.794], [0.795, 8.073, 19.457], [7.664, 1.399, 23.741], [5.751, 5.612, 18.3], [4.163, 1.397, 23.736], [2.414, 4.166, 21.978], [9.413, 1.445, 21.784], [5.914, 7.942, 23.364], [9.412, 7.943, 23.364], [7.506, 7.208, 13.967], [4.015, 9.829, 16.458], [1.367, 5.584, 12.041], [9.488, 8.748, 14.859], [4.134, 2.826, 19.935], [4.724, 3.357, 14.738], [7.627, 10.068, 16.358], [4.215, 9.615, 18.516], [9.431, 10.471, 15.636], [5.856, 3.085, 18.088], [5.694, 1.83, 15.357], [5.825, 0.068, 15.965], [5.784, 9.672, 14.361], [4.501, 9.585, 13.102], [2.286, 9.72, 15.615], [7.633, 5.404, 14.747], [1.549, 7.957, 16.008], [5.848, 4.704, 14.146], [10.313, 7.29, 16.315], [10.05, 3.53, 12.203], [4.018, 4.096, 16.19], [9.111, 1.455, 14.778], [7.575, 5.148, 16.544], [5.878, 0.457, 18.01]]}, "structure_after_r2SCAN": {"cell_angstrom": [10.5, 10.5, 29.0], "elements": "Si Si Si Si O Si O O O O O O O O Si O Si O O O O Si Si O Si O Si Si O Si O Si O O Si O O Si Si O Si O O O Si O Si O O O O O O O O Si O O O Si O O O O O O Si O O O Si O O O O Hf Hf Hf O O Hf O Hf O Hf O O Hf O O Hf Hf O O Hf Hf O O Hf Hf O O O O Hf O O Hf O Hf O O Hf O O O O O O O Hf O O O O Hf Hf O O O O O Hf Hf O O O O O O O O Hf Hf O O O O O Nb O Ga Ga O O Nb O Ga Ga Nb O O Nb O O O O O", "tags": "101101010100101010011001100100000010100100011100110111110010110101011110122222222111122111122121111111221112212121212212111211212211122212122222111111111111111111111111", "positions_angstrom": [[5.462, 1.157, 10.822], [0.029, 0.477, 6.197], [2.075, 1.336, 12.938], [1.312, 1.073, 9.837], [0.359, 4.674, 5.558], [9.65, 2.676, 10.892], [9.82, 3.483, 7.58], [9.384, 1.2, 11.583], [0.684, 6.24, 7.767], [6.954, 1.039, 11.363], [0.181, 1.954, 5.545], [3.672, 9.9, 7.849], [10.336, 7.186, 10.223], [10.15, 7.222, 5.568], [4.546, 3.872, 9.513], [7.643, 7.976, 5.646], [10.35, 6.015, 9.102], [6.54, 6.491, 7.445], [8.519, 3.264, 5.277], [5.389, 0.101, 9.598], [8.138, 9.445, 12.331], [5.299, 6.483, 8.456], [2.772, 0.63, 7.247], [0.247, 10.487, 16.152], [8.251, 10.626, 11.24], [7.267, 3.893, 7.499], [9.726, 9.904, 8.718], [2.067, 5.26, 10.645], [4.418, 3.445, 7.948], [9.18, 8.419, 6.073], [9.658, 9.838, 5.397], [4.358, 3.107, 6.378], [4.987, 6.878, 5.366], [2.139, 1.494, 8.476], [8.464, 8.233, 13.318], [1.559, 10.446, 6.405], [4.047, 8.04, 12.37], [0.732, 6.16, 6.137], [6.57, 6.749, 5.856], [5.23, 7.992, 9.074], [3.713, 6.039, 6.028], [9.44, 8.628, 7.692], [3.912, 6.239, 7.632], [5.246, 2.671, 10.319], [4.428, 9.393, 9.157], [2.863, 6.661, 10.32], [8.556, 4.02, 8.454], [9.779, 0.637, 7.641], [4.514, 0.739, 12.048], [1.479, 8.32, 11.908], [2.232, 6.563, 5.636], [0.307, 2.302, 9.85], [5.406, 5.271, 9.536], [9.686, 7.355, 12.733], [8.467, 3.245, 9.886], [0.41, 7.118, 11.757], [7.074, 5.351, 5.206], [8.817, 5.601, 8.777], [2.614, 10.432, 13.764], [9.993, 3.36, 5.968], [0.79, 4.861, 9.748], [1.985, 1.072, 11.337], [3.708, 4.437, 5.68], [0.61, 10.102, 9.557], [3.584, 1.677, 6.289], [0.146, 3.9, 15.713], [7.146, 3.866, 5.874], [3.168, 4.111, 10.382], [3.238, 9.251, 10.236], [8.497, 9.985, 9.766], [2.925, 8.017, 11.218], [5.812, 2.971, 5.644], [0.254, 3.072, 19.401], [0.191, 6.95, 23.498], [7.194, 6.95, 23.491], [3.694, 0.331, 22.021], [5.443, 2.996, 23.121], [7.194, 0.333, 22.022], [5.443, 4.466, 21.728], [8.946, 6.995, 21.536], [8.943, 2.995, 23.128], [3.401, 8.264, 19.194], [9.881, 3.038, 14.082], [7.112, 3.113, 19.691], [0.096, 10.058, 18.226], [5.445, 6.994, 21.536], [8.944, 4.467, 21.737], [3.65, 4.473, 18.108], [8.954, 8.64, 17.553], [2.084, 3.113, 17.736], [7.186, 9.848, 18.293], [7.194, 5.581, 22.018], [7.19, 4.143, 23.548], [9.135, 6.322, 15.01], [0.194, 5.583, 22.024], [7.002, 4.519, 18.11], [1.922, 5.697, 17.874], [7.316, 8.29, 19.566], [0.316, 4.283, 17.614], [1.983, 1.924, 19.397], [1.977, 10.734, 18.183], [3.019, 2.655, 13.334], [1.94, 1.747, 21.539], [1.942, 9.719, 21.737], [8.922, 2.167, 19.435], [0.113, 0.634, 19.919], [5.445, 8.799, 17.958], [0.192, 0.333, 22.024], [5.445, 1.744, 21.538], [5.343, 7.29, 19.34], [1.94, 6.998, 21.54], [8.833, 3.626, 17.919], [3.694, 5.582, 22.02], [9.694, 6.213, 17.588], [3.695, 6.948, 23.494], [8.166, 4.213, 13.669], [8.942, 9.718, 21.732], [3.694, 4.141, 23.547], [3.809, 0.544, 19.874], [5.444, 9.716, 21.732], [5.407, 1.993, 19.438], [7.117, 0.579, 19.887], [7.405, 5.806, 19.672], [0.193, 1.701, 23.499], [3.648, 5.813, 19.889], [9.054, 7.121, 19.375], [1.943, 2.995, 23.124], [8.898, 0.716, 17.988], [7.192, 9.392, 23.549], [0.19, 9.393, 23.549], [0.132, 5.852, 19.952], [0.721, 1.585, 13.728], [1.887, 6.928, 19.459], [1.942, 8.246, 23.125], [3.694, 9.39, 23.548], [0.194, 4.144, 23.551], [0.371, 8.33, 19.223], [7.194, 1.701, 23.498], [5.31, 5.887, 18.0], [3.693, 1.699, 23.493], [1.944, 4.468, 21.735], [8.943, 1.746, 21.542], [5.444, 8.244, 23.121], [8.942, 8.245, 23.122], [7.197, 7.262, 13.566], [3.544, 9.984, 16.318], [1.299, 5.746, 12.038], [8.998, 8.904, 14.748], [3.67, 3.113, 19.685], [4.28, 3.467, 14.489], [7.193, 10.277, 16.207], [3.742, 9.88, 18.316], [8.961, 10.671, 15.489], [5.393, 3.34, 17.84], [5.192, 1.927, 15.132], [5.371, 0.193, 15.819], [5.436, 9.658, 14.329], [4.252, 9.714, 12.962], [1.855, 9.803, 15.429], [7.175, 5.483, 14.367], [1.124, 8.057, 15.75], [5.438, 4.717, 13.762], [9.852, 7.504, 16.107], [10.087, 3.586, 12.115], [3.626, 4.298, 15.912], [8.617, 1.698, 14.707], [7.046, 5.139, 16.148], [5.428, 0.707, 17.824]]}, "run_times": ["melt and quench of 2 cells with the learned potential PET-MAD, 64 runs (168 atoms): 3,096 to 5,842 s each on 4 vCPUs (AMD EPYC, Intel Xeon).", "r²SCAN relaxation, 127 runs (168 atoms): 116 to 860 s each on 16 vCPUs (AMD EPYC, Intel Xeon).", "HSE06 single point, 4 runs (168 atoms): 423 to 811 s each on 16 vCPUs (AMD EPYC, Intel Xeon)."]}